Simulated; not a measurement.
{"formula": "Sr3Mn2TaO9", "space_group": "P-3m1", "property": "Bader charges", "method": {"name": "r²SCAN+U (U = 1.7 eV on Mn), with Bader's analysis of the density", "program": "our DFT code", "known_error": "In our tests on over 100 crystals, our DFT code's and VASP's mean charges of an element differed by 0.01 e in the median, and by about 0.3 e at most, in perchlorates, where our DFT code's match a calculation with all the electrons."}, "notes": ["Sites are numbered by element in the order of the structure's list, and are given only where an element's atoms differ by 0.05 e or more.", "A Bader charge is not an oxidation state: in a salt it's usually smaller, and in an alloy it also counts how the atoms share the space.", "Our own script averages the atoms' charges, and gives any maximum of the density on a bond between two like atoms of a non-metal or metalloid to those atoms.", "The values leave out spin–orbit coupling.", "The remaining notes are on the crystal's structure and ground state.", "In our tests on oxides, the gap in r²SCAN with a U missed measured ones by 0.5 eV on average, and was about as often too wide as too narrow.", "r²SCAN+U can choose the wrong magnetic order, or give one to a crystal that really has none."], "caution": "The crystal's structure or ground state is in some doubt; see the notes after the results.", "values": {"mean_charges_e": {"Sr": 1.63, "Mn": 1.94, "Ta": 2.96, "O": -1.3}, "charges_of_unlike_sites_e": {"O1": -1.26, "O2": -1.33}, "mean_basin_volumes_Å3": {"Sr": 15.5, "Mn": 7.0, "Ta": 8.7, "O": 12.3}}, "structure": {"cell": {"a": 5.527, "c": 6.793}, "sites": [["Sr", "1a", 0, 0, 0], ["Sr", "2d", "1/3", "2/3", 0.3197], ["Mn", "2d", "1/3", "2/3", 0.8409], ["Ta", "1b", 0, 0, 0.5], ["O", "3e", 0.5, 0, 0], ["O", "6i", 0.1676, 0.8324, 0.6683]], "relaxed_in": "r²SCAN+U (U = 1.7 eV on Mn)", "starting_structure": "a calculated one from the Alexandria database"}, "ground_state": {"method": "r²SCAN+U", "program": "our DFT code", "energy_above_hull_meV_per_atom": 0, "magnetic_order": "antiferromagnetic"}, "notes_on_the_results": {"notes": ["The remaining notes are on the crystal's structure and ground state.", "In its magnetic order, a distortion strains the crystal by up to 2.6% and shifts atoms by up to 0.06 Å, which is averaged out in the structure that is given."]}, "run_times": {"this_property": ["Our DFT code, r²SCAN+U single point with Bader charges (30 atoms, 120 k-points, spin-polarised): 43 s on 16 vCPUs (AMD EPYC)."]}}